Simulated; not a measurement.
{"formula": "Co2Pd9Cu", "space_group": "P4/mmm", "property": "electric field gradients and quadrupole couplings", "method": {"name": "r²SCAN", "program": "our DFT code", "known_error": "In our tests on 74 crystals, none a known magnet or with a U, 83 quadrupole couplings lay typically 10% from the measured ones, but small ones can be far off, and in four salts with nearly degenerate d orbitals Fe's Mössbauer splittings were mostly 1.6 to 3 times too large."}, "notes": ["The gradients are for atoms at rest. Vzz is the tensor's principal value of largest size. A coupling is the size of eQVzz/h, for the isotope's tabulated quadrupole moment Q (Stone, IAEA, INDC(NDS)-0833, 2021). A site's number counts its element's sites in the structure's order.", "The gradients are those of the magnetic state, whose order, uneven filling of the orbitals or slight distortion can give a site a gradient or an asymmetry that the structure's symmetry forbids. Where it makes a site's atoms differ, the largest is given. An NQR line leaves out the hyperfine field of that order, which would split it.", "The remaining notes are on the crystal's structure and ground state.", "r²SCAN puts the magnetic metals Cr, Fe and Co too low in energy beside many of their compounds, so one that has been made can seem unstable, most of all where that element is among its competing phases.", "r²SCAN can give a metal moments that are too large, or that the real one lacks, and can choose the wrong order."], "caution": "Some of these results are doubtful; see the notes after them.", "values": {"sites": {"Co": {"Vzz_1e21_V_per_m2": -2.81, "asymmetry": 0.0, "isotope": "59Co", "quadrupole_coupling_size_MHz": 28.6, "highest_NQR_line_MHz": 6.12}, "Pd1": {"Vzz_1e21_V_per_m2": 0.79, "asymmetry": 0.0, "isotope": "105Pd", "quadrupole_coupling_size_MHz": 12.6, "highest_NQR_line_MHz": 3.79}, "Pd2": {"Vzz_1e21_V_per_m2": -1.47, "asymmetry": 0.58, "isotope": "105Pd", "quadrupole_coupling_size_MHz": 23.5, "highest_NQR_line_MHz": 6.66}, "Pd3": {"Vzz_1e21_V_per_m2": -1.88, "asymmetry": 0.0, "isotope": "105Pd", "quadrupole_coupling_size_MHz": 30.1, "highest_NQR_line_MHz": 9.02}, "Pd4": {"Vzz_1e21_V_per_m2": 0.8, "asymmetry": 0.81, "isotope": "105Pd", "quadrupole_coupling_size_MHz": 12.8, "highest_NQR_line_MHz": 3.5}, "Cu": {"Vzz_1e21_V_per_m2": 0.25, "asymmetry": 0.0, "Vzz_axis": "along c", "isotope": "63Cu", "quadrupole_coupling_size_MHz": 1.34, "highest_NQR_line_MHz": 0.671}}}, "structure": {"cell": {"a": 3.83, "c": 11.629}, "sites": [["Co", "2g", 0, 0, 0.3297], ["Pd", "1c", 0.5, 0.5, 0], ["Pd", "2e", 0, 0.5, 0.5], ["Pd", "2h", 0.5, 0.5, 0.3343], ["Pd", "4i", 0, 0.5, 0.1675], ["Cu", "1a", 0, 0, 0]], "relaxed_in": "r²SCAN", "starting_structure": "a calculated one from the Alexandria database"}, "ground_state": {"method": "r²SCAN", "program": "our DFT code", "energy_above_hull_meV_per_atom": 26, "magnetic_order": "ferromagnetic"}, "notes_on_the_results": {"notes": ["At Cu, a coarser mesh of k-points changes the gradient by 8%.", "By Löwdin's projections, Cu's d orbitals hold 9.77 electrons, and dxy + dx²−y² − (dxz + dyz)/2 − dz² is 0.00, with z along the axis of Vzz. These counts move charge from anions to cations, so they compare only between sites with like neighbours, and to about 0.03 electron. A positive imbalance makes Vzz more positive, but uneven p orbitals, which aren't counted, often outweigh it.", "The gradient at Pd1, Pd2, Pd3 and Pd4 is what is left of large parts that cancel. In our repeats of gradients over 0.3 × 10²¹ V/m² that passed our other checks, our DFT code's and VASP's sizes differed by over a quarter at 3 of 36 sites of Pd and 12 of 55 of Pt.", "At Co, Pd1, Pd2, Pd3 and Pd4, a coarser mesh of k-points may change the gradient by up to a quarter, or by 0.04 × 10²¹ V/m² where it is small.", "Where the asymmetry is near 1, Vzz's sign and axis say little."]}, "run_times": {"this_property": ["Our DFT code, r²SCAN single point with electric field gradients, 2 runs (12 atoms, spin-polarised): 34 s (486 k-points) and 60 s (1,152 k-points) on 16 vCPUs (AMD EPYC).", "Our DFT code, r²SCAN single point (12 atoms, 768 k-points, spin-polarised): 47 s on 16 vCPUs (AMD EPYC).", "Together these used 38 vCPU-minutes."]}}